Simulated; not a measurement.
{"material": "amorphous SiO₂/largely crystalline HfO₂ with an oxide layer of Cs, at 3.6×10¹⁴ cations/cm²", "family": "thinner and thicker dipole layers between amorphous silica and largely crystalline hafnia", "design": {"dopant": "Cs", "codopant": null, "share": 50, "cations": 4}, "added_cations_1e14_per_cm2": {"Cs": 3.63}, "method": "Learned potentials made this structure. NEP89 quenched the two films, and PET-MAD relaxed them, and then, with every mass set to 25 u, melted the middle of the stack at 5000 K, held it at 3200 K for 4.5 ps, cooled it to 1400 K in 9 ps and then to 100 K, and relaxed it. r²SCAN at 500 eV (PAW, Γ point, dipole correction) then relaxed it for up to 12 steps, towards 0.12 eV/Å. Atoms tagged 0 stayed where the potentials put them, and those tagged 2 moved as one body. The undoped stacks' and crystalline oxides' values were calculated beforehand in the DFT code, with the same PAW files. A threshold shift is the vacuum step of a blank, which is the same stack with a layer of HfO₂, less this stack's. The blank's layer has as many cations as this one. What HSE06 adds to the blank is taken from a blank with eight. No cell was tested for whether bonds still join the silica to the hafnia.", "check_against_measurements": "At this dose the method failed its check. With La, Al and Y, mean shifts from the blank were 0.165 V off, where predicting no shift gives 0.166, though the three came out in the measured order. From the stack with no layer, which wasn't the check's zero, they were 0.05 V off. The measured values were interpolated or scaled from other doses, and the other elements and quantities are unchecked at this one. No measured shift was compared for Cs.", "limits": "There is no silicon channel, gate metal or fixed charge, and the layer was put at the interface by hand. The potentials have no explicit long-range electrostatics. PET-MAD's energies favour large dipoles more than r²SCAN's do, so it probably exaggerates differences between layers. The slab's free faces can set its gap. The melt's height is fixed by an assumed volume for each oxide, which the added thickness mostly repeats.", "note": "This is one small glass. Its step scatters from glass to glass by 0.6 to 1.2 V, depending on the layer, so only the mean of many is a prediction. A state's shares are as the DFT code divides it among the atoms, and another division would give other shares.", "zero_of_the_shifts": "The blank only adds HfO₂ to HfO₂, which should shift nothing, yet its vacuum step lies 0.21 ± 0.05 V from that of the stack with no layer, for an unknown cause. So the zero of these shifts is unsure by about that much, and those from the blank were mostly more negative than the measured ones.", "threshold_shift_of_all_cells_V": {"mean": -1.535, "standard_error": 0.116, "cells": 126, "mean_from_the_stack_with_no_layer": -1.317}, "r2SCAN": {"vacuum_step_hafnia_less_silica_eV": -0.051, "slab_gap_eV": 3.731, "highest_filled_state_shares": {"O": 0.91, "Si": 0.0, "Hf": 0.06, "Cs": 0.03}, "lowest_empty_state_shares": {"O": 0.59, "Si": 0.1, "Hf": 0.14, "Cs": 0.17}, "threshold_shift_V": -0.634, "largest_force_left_eV_per_angstrom": 0.103, "dopants": {"Cs": {"effective_coordination_number": 5.17, "oxygen_bond_angstrom": 3.08, "share_of_its_oxygens_on_Si": 0.53, "share_of_its_oxygens_on_Hf": 0.47}}, "Si_O_Si_bridges": 47, "oxygens_on_one_Si": 2, "O_O_bonds": 0}, "structure_from_the_learned_potentials": {"cell_angstrom": [10.5, 10.5, 29.0], "elements": "O O O Si O Si Si Si O O O O O O Si O Si Si O O O O O O Si O Si O O Si Si Si O Si O O O Si Si O O O O O O O O Si O O O Si O Si O O O O O O Si O Si O Si O Si O Si O Si O O O O O O O Hf O O O O O O Hf Hf Hf O Hf O Hf O O Hf O O O O O O O O O O Hf O O Hf O O O O Hf O Hf Hf O O O O Hf O Hf O O Hf O O O Hf Hf O O Hf Hf Hf Hf O Hf Hf O O Hf Cs Cs O Cs Cs O", "tags": "101000111111111001111000110001010101111100111011101011100000001001110000112112112122122211111222121211211222112211112222212112211111212222212221111111", "positions_angstrom": [[5.646, 7.745, 11.627], [4.009, 0.845, 5.975], [1.298, 1.44, 12.137], [4.506, 9.771, 6.089], [3.148, 3.468, 6.442], [2.521, 4.906, 7.038], [3.12, 4.952, 9.956], [9.139, 2.938, 9.497], [5.271, 10.075, 12.73], [9.674, 5.41, 11.272], [9.554, 2.533, 13.084], [10.216, 8.943, 12.496], [1.687, 5.572, 10.337], [8.274, 7.046, 12.491], [5.198, 1.011, 13.548], [4.399, 2.02, 8.335], [7.486, 9.611, 6.281], [4.127, 2.23, 9.931], [3.62, 1.347, 13.155], [3.493, 0.872, 10.599], [7.624, 9.513, 12.091], [7.993, 0.663, 6.14], [10.472, 0.589, 6.524], [8.596, 8.468, 5.867], [6.08, 9.316, 11.593], [7.121, 5.908, 10.401], [9.773, 7.464, 6.422], [3.448, 8.718, 5.378], [9.188, 4.302, 8.552], [2.682, 0.662, 11.998], [3.411, 1.947, 7.037], [8.108, 5.632, 11.659], [0.634, 7.739, 5.533], [0.236, 2.695, 12.086], [2.069, 1.305, 7.695], [2.308, 9.54, 12.263], [1.234, 6.872, 12.496], [8.809, 8.464, 11.836], [0.769, 5.489, 11.66], [7.895, 2.804, 10.509], [2.666, 6.396, 6.33], [0.243, 10.16, 8.92], [9.029, 8.417, 10.226], [3.013, 3.371, 10.228], [1.096, 4.131, 12.468], [9.349, 5.873, 6.35], [5.889, 9.815, 10.057], [1.163, 8.427, 11.907], [1.087, 8.217, 10.304], [8.902, 1.745, 8.418], [5.423, 2.873, 10.656], [9.834, 4.478, 7.063], [4.396, 5.671, 10.681], [6.742, 3.003, 11.602], [10.442, 2.807, 10.443], [1.863, 9.152, 7.218], [10.144, 7.732, 7.999], [6.03, 9.548, 5.508], [9.42, 3.087, 6.258], [0.948, 4.583, 7.212], [9.185, 1.55, 6.818], [3.348, 5.159, 8.396], [5.67, 6.638, 10.428], [7.209, 9.273, 7.844], [2.166, 7.961, 6.104], [6.334, 2.002, 12.82], [10.363, 8.632, 9.314], [7.25, 4.413, 12.375], [1.078, 0.036, 7.58], [4.611, 9.432, 7.687], [5.838, 8.989, 8.642], [5.655, 7.423, 9.03], [0.652, 2.514, 17.958], [3.39, 5.826, 17.869], [1.734, 4.295, 23.569], [5.933, 2.579, 17.983], [8.427, 7.782, 19.754], [4.173, 0.786, 23.619], [9.836, 0.77, 18.409], [8.387, 4.295, 19.743], [1.769, 2.549, 21.613], [8.712, 2.528, 17.934], [1.733, 0.795, 23.566], [6.986, 7.79, 23.57], [8.685, 9.518, 17.907], [5.611, 4.29, 22.096], [0.362, 4.292, 22.094], [8.279, 6.038, 23.194], [0.613, 4.28, 19.933], [7.271, 2.536, 19.485], [5.408, 0.963, 15.098], [2.058, 6.03, 19.431], [5.889, 5.939, 17.974], [4.176, 4.288, 23.62], [5.61, 0.788, 22.097], [9.423, 0.791, 23.622], [5.922, 7.781, 19.909], [1.771, 9.54, 21.612], [0.648, 6.032, 17.954], [9.426, 4.29, 23.619], [0.625, 0.8, 19.95], [0.619, 7.786, 19.94], [9.742, 2.543, 21.804], [3.446, 2.545, 17.883], [3.394, 9.732, 17.843], [8.277, 9.538, 23.195], [9.747, 9.543, 21.806], [4.494, 2.538, 21.806], [7.214, 9.486, 19.471], [3.149, 4.251, 19.813], [7.021, 6.041, 21.611], [9.745, 6.041, 21.8], [4.472, 7.735, 16.056], [4.613, 4.264, 18.401], [3.101, 7.783, 19.481], [9.85, 4.301, 18.384], [8.276, 2.54, 23.197], [4.495, 9.537, 21.804], [7.022, 9.535, 21.613], [6.985, 4.292, 23.567], [1.735, 7.789, 23.563], [4.639, 0.802, 18.297], [1.772, 6.037, 21.607], [9.863, 7.782, 18.378], [8.696, 6.044, 17.903], [4.496, 6.038, 21.804], [0.36, 0.794, 22.096], [3.174, 0.819, 19.754], [0.637, 9.563, 17.97], [5.883, 4.277, 19.982], [2.079, 9.547, 19.422], [2.04, 2.526, 19.462], [9.427, 7.788, 23.616], [8.381, 0.768, 19.767], [0.362, 7.789, 22.091], [5.614, 7.788, 22.097], [3.026, 6.037, 23.192], [3.025, 2.54, 23.195], [4.175, 7.787, 23.62], [7.219, 6.072, 19.464], [3.027, 9.537, 23.194], [7.019, 2.539, 21.614], [6.982, 0.789, 23.567], [4.581, 7.773, 17.902], [2.01, 0.763, 15.552], [6.971, 8.831, 15.252], [5.868, 0.797, 19.934], [2.649, 5.88, 15.058], [7.681, 3.132, 15.196], [5.901, 9.586, 17.96]]}, "structure_after_r2SCAN": {"cell_angstrom": [10.5, 10.5, 29.0], "elements": "O O O Si O Si Si Si O O O O O O Si O Si Si O O O O O O Si O Si O O Si Si Si O Si O O O Si Si O O O O O O O O Si O O O Si O Si O O O O O O Si O Si O Si O Si O Si O Si O O O O O O O Hf O O O O O O Hf Hf Hf O Hf O Hf O O Hf O O O O O O O O O O Hf O O Hf O O O O Hf O Hf Hf O O O O Hf O Hf O O Hf O O O Hf Hf O O Hf Hf Hf Hf O Hf Hf O O Hf Cs Cs O Cs Cs O", "tags": "101000111111111001111000110001010101111100111011101011100000001001110000112112112122122211111222121211211222112211112222212112211111212222212221111111", "positions_angstrom": [[5.663, 7.72, 11.619], [4.009, 0.845, 5.975], [1.33, 1.464, 12.133], [4.506, 9.771, 6.089], [3.148, 3.468, 6.442], [2.521, 4.906, 7.038], [3.134, 4.946, 9.959], [9.146, 2.939, 9.496], [5.23, 10.041, 12.674], [9.695, 5.42, 11.285], [9.504, 2.513, 12.981], [10.21, 8.929, 12.492], [1.715, 5.572, 10.37], [8.274, 7.043, 12.486], [5.251, 0.938, 13.56], [4.399, 2.02, 8.335], [7.486, 9.611, 6.281], [4.148, 2.225, 9.947], [3.645, 1.293, 13.264], [3.529, 0.886, 10.658], [7.62, 9.508, 12.097], [7.993, 0.663, 6.14], [10.472, 0.589, 6.524], [8.596, 8.468, 5.867], [6.088, 9.29, 11.577], [7.148, 5.9, 10.392], [9.773, 7.464, 6.422], [3.448, 8.718, 5.378], [9.188, 4.302, 8.552], [2.706, 0.678, 12.062], [3.411, 1.947, 7.037], [8.122, 5.622, 11.663], [0.634, 7.739, 5.533], [0.241, 2.684, 12.059], [2.069, 1.305, 7.695], [2.3, 9.544, 12.256], [1.257, 6.875, 12.516], [8.804, 8.461, 11.829], [0.788, 5.49, 11.69], [7.903, 2.815, 10.506], [2.666, 6.396, 6.33], [0.243, 10.16, 8.92], [9.014, 8.424, 10.219], [3.032, 3.368, 10.229], [1.091, 4.116, 12.475], [9.349, 5.873, 6.35], [5.899, 9.81, 10.05], [1.162, 8.422, 11.908], [1.072, 8.205, 10.304], [8.902, 1.745, 8.418], [5.448, 2.862, 10.67], [9.834, 4.478, 7.063], [4.423, 5.652, 10.669], [6.768, 2.987, 11.626], [10.467, 2.81, 10.411], [1.863, 9.152, 7.218], [10.144, 7.732, 7.999], [6.03, 9.548, 5.508], [9.42, 3.087, 6.258], [0.948, 4.583, 7.212], [9.185, 1.55, 6.818], [3.348, 5.159, 8.396], [5.694, 6.62, 10.418], [7.209, 9.273, 7.844], [2.166, 7.961, 6.104], [6.332, 1.988, 12.841], [10.353, 8.634, 9.316], [7.258, 4.41, 12.382], [1.078, 0.036, 7.58], [4.611, 9.432, 7.687], [5.838, 8.989, 8.642], [5.655, 7.423, 9.03], [1.293, 1.802, 17.992], [4.045, 5.097, 17.868], [2.417, 3.563, 23.575], [6.58, 1.845, 18.008], [9.093, 7.059, 19.761], [4.856, 0.054, 23.625], [10.509, 0.052, 18.387], [9.063, 3.561, 19.75], [2.452, 1.817, 21.619], [9.35, 1.807, 17.904], [2.416, 0.063, 23.572], [7.668, 7.058, 23.576], [9.337, 8.788, 17.887], [6.293, 3.558, 22.102], [1.045, 3.56, 22.1], [8.962, 5.306, 23.2], [1.286, 3.563, 19.936], [7.944, 1.805, 19.484], [5.591, 0.709, 15.067], [2.709, 5.302, 19.437], [6.548, 5.206, 17.964], [4.858, 3.556, 23.626], [6.293, 0.056, 22.103], [10.106, 0.059, 23.628], [6.589, 7.051, 19.885], [2.454, 8.808, 21.618], [1.302, 5.305, 17.947], [10.109, 3.558, 23.625], [1.289, 0.057, 19.94], [1.291, 7.053, 19.938], [10.425, 1.811, 21.81], [4.092, 1.832, 17.946], [4.064, 8.998, 17.899], [8.96, 8.806, 23.201], [10.43, 8.811, 21.812], [5.177, 1.806, 21.812], [7.882, 8.767, 19.464], [3.816, 3.542, 19.845], [7.703, 5.309, 21.616], [10.428, 5.309, 21.806], [5.053, 7.076, 16.061], [5.259, 3.531, 18.439], [3.772, 7.046, 19.487], [10.511, 3.562, 18.39], [8.959, 1.808, 23.203], [5.178, 8.805, 21.81], [7.704, 8.803, 21.619], [7.668, 3.56, 23.572], [2.418, 7.057, 23.569], [5.266, 0.103, 18.359], [2.454, 5.305, 21.613], [10.515, 7.052, 18.384], [9.345, 5.314, 17.911], [5.178, 5.306, 21.81], [1.042, 0.062, 22.102], [3.828, 0.093, 19.802], [1.304, 8.815, 17.961], [6.564, 3.557, 19.985], [2.727, 8.818, 19.443], [2.689, 1.808, 19.479], [10.11, 7.056, 23.622], [9.061, 0.042, 19.746], [1.045, 7.057, 22.097], [6.296, 7.056, 22.103], [3.709, 5.305, 23.198], [3.708, 1.808, 23.201], [4.858, 7.055, 23.626], [7.888, 5.341, 19.462], [3.71, 8.805, 23.2], [7.702, 1.807, 21.62], [7.665, 0.057, 23.572], [5.24, 7.022, 17.934], [3.1, -1.334, 15.296], [7.408, 8.638, 15.232], [6.549, 0.065, 19.947], [3.298, 4.906, 15.07], [7.94, 2.834, 15.312], [6.554, 8.878, 17.961]]}, "run_times": ["melt and quench of 2 cells with the learned potential PET-MAD, 64 runs (150 atoms): 2,106 to 4,467 s each on 4 vCPUs (AMD EPYC, Intel Xeon).", "r²SCAN relaxation, 127 runs (150 atoms): 109 to 1,030 s each on 16 vCPUs (AMD EPYC, Intel Xeon).", "HSE06 single point, 4 runs (150 atoms): 405 to 669 s each on 16 vCPUs (AMD EPYC, Intel Xeon)."]}